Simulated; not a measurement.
{"formula": "Ni12Ga3Ge", "space_group": "P4/mmm", "property": "plasma frequency and Fermi velocity", "method": {"name": "r²SCAN", "program": "The DFT code and BoltzTraP2 26.3.1", "known_error": "In our tests on 28 metals, its plasma frequencies missed the measured ones by 13% in the median and were mostly too high, most of all in the magnets Fe and FeSn, at 1.7 and 2.6 times the measured."}, "notes": ["BoltzTraP2 interpolated the bands from 784 irreducible k-points. The sums over the Fermi surface are at 300 K, without spin–orbit coupling. The plasma frequency is Drude's, unscreened. All electrons are taken to have one mean free path λ, which isn't calculated. Correlations that make electrons heavier are left out.", "These are the figures of the magnetic order that is given, and can change much with that order."], "caution": "The crystal's structure or ground state is in some doubt; see the notes after the results.", "values": {"plasma_frequency_eV": 3.07, "rms_fermi_velocity_1e5_m_per_s": 2.65, "resistivity_times_mean_free_path_1e-16_ohm_m2": 16.1, "lowest_plasma_frequency_eV": 2.72, "highest_plasma_frequency_eV": 3.23, "resistivity_times_mean_free_path_along_best_axis_1e-16_ohm_m2": 14.7, "resistivity_times_mean_free_path_along_worst_axis_1e-16_ohm_m2": 20.1, "spin_polarisation_of_current_percent": 9}, "structure": {"cell": {"a": 3.537, "c": 14.16}, "sites": [["Ni", "1a", 0, 0, 0], ["Ni", "1b", 0, 0, 0.5], ["Ni", "2g", 0, 0, 0.2508], ["Ni", "4i", 0, 0.5, 0.1251], ["Ni", "4i", 0, 0.5, 0.3757], ["Ga", "1c", 0.5, 0.5, 0], ["Ga", "2h", 0.5, 0.5, 0.2495], ["Ge", "1d", 0.5, 0.5, 0.5]], "relaxed_in": "r²SCAN", "starting_structure": "a calculated one from the Alexandria database"}, "ground_state": {"method": "r²SCAN", "program": "dft", "energy_above_hull_meV_per_atom": 1, "magnetic_order": "ferromagnetic"}, "notes_on_the_results": {"notes": ["The plasma frequency is 3.23 eV in the ab plane and 2.72 along c, with a root mean square of 3.07.", "The resistivity times λ is 14.7 × 10⁻¹⁶ Ω m² in the ab plane and 20.1 along c, with a harmonic mean of 16.1.", "The mean plasma frequency is 2.27 eV for the majority spin and 2.07 eV for the minority spin, which add in squares. In these sums the two spins have 0.10 and 0.47 states per eV and atom, with root-mean-square velocities of 4.64 and 1.97 × 10⁵ m/s. With one relaxation time, the current's spin polarisation is 9%, in favour of the majority spin.", "The remaining notes are on the crystal's structure and ground state.", "DFT often gives a metal weak moments that the real one lacks, so this one's may not be real."]}, "run_times": {"this_property": ["r²SCAN single point with band energies, 12 runs (16 atoms, 1,176 k-points, spin-polarised): from 34 s (bands at 128 k-points) to 77 s (bands at 300 k-points) on 16 vCPUs, summing to 12 min.", "BoltzTraP2, band interpolation and Boltzmann transport, 4 runs (16 atoms, 31 bands): from 6 s (56 irreducible k-points) to 11 s (784 irreducible k-points) on 4 vCPUs (Intel Xeon), summing to 32 s.", "Together these used 3.2 vCPU-hours."]}}